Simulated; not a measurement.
{"film": "amorphous In–Ga–Zn oxide (In:Ga:Zn = 4:1:1)", "defect": "an oxygen vacancy", "method": "Plane-wave PAW DFT in VASP 6.6.1, with the potentials In_d, Ga_d_GW, Zn, O and H, at 450 eV, in a periodic amorphous cell of about 72 metal atoms, made self-consistent at the one k-point (¼, ¼, ¼). Each run begins with a rough one in PBEsol, which in a charged cell gives a BRMIX warning, as it starts from neutral atoms. Every run is a single point at a structure that r²SCAN relaxed in our DFT code, in a cell that a learned potential had quenched. A defect's structure is a minimum from a search about one site. It needn't be the lowest there, nor its charge the stable one. The cell has one defect for about 100 O, and a uniform background cancels any charge. Its O are matched to the perfect film's by the least movement, which also names any vacant site, and a distance from the defect is from the nearest of that site and its H. r²SCAN and LAK are meta-GGAs, and HSE06 is a screened hybrid. A quadrupole coupling, as NMR sees it, is C_Q = eQV_zz/h, where V_zz is the largest principal value in size of the electric field gradient at the nucleus, with the atoms at rest and no spin. η is that tensor's asymmetry, from 0 to 1, and near 1 the sign of C_Q means little. Q is 2.85783 for ²H, −25.58 for ¹⁷O, 772 for ¹¹⁵In, 107 for ⁷¹Ga and 122 for ⁶⁷Zn, in mb (Pyykkö, Mol. Phys. 116, 1328, 2018), the last good to 8%. The cores are frozen, so their polarisation is left out. The atoms described are any H, any hydroxyl's O, the nearest metal to any H on metal and, where electrons are trapped, the nearby metal or pair of metals whose spheres gain most s electrons in r²SCAN. Beside an H, those must also match the metals that hold the electrons in our DFT code. If that leaves no O or no metal, the most changed one is added, which is that within 4 Å whose 1s level the defect moves most, up or down. In, Ga and Zn count as bonded to O within 2.65, 2.35 and 2.5 Å, and to H within 2.45, 2.2 and 2.25, and H to O within 1.3.", "film's_making": "The film is modelled by 7 cubic, periodic and stoichiometric cells of 174 atoms, with no surface and no hydrogen of their own. A learned potential cooled each from a melt, at 10 K/ps from 1,900 to 700 K, at no pressure. 1 more of this film's cells was dropped for beginning to crystallise. r²SCAN relaxed the cells to zero pressure, though a cube keeps a shear stress of about 1 GPa, and aged them: it put a vacancy (neutral, and +2) or a proton at each O, or a hydride beside each metal atom, relaxed, undid that and relaxed again, and kept any form that was over 0.04 eV lower with no O–O or metal–metal bond. A wider search can still find lower ones. A sputtered or ALD film isn't made so, and its structure may differ.", "known_errors": "Against PySCF's r²SCAN with all electrons in 11 small molecules, the gradients at In, Ga and Zn were on average 10 to 12% too small with the usual potentials, and 2 to 4% with semicore ones, which free the next s and p shells. With either they were about 4% too small at O, and 3% too large at H. In four cells of amorphous InGaZnO₄, semicore potentials raised In's by 10%, Ga's by 9% and Zn's by 4%. No value here is corrected for that. In five defects' cells with the usual potentials, a cutoff of 600 eV or four k-points moved an element's in r²SCAN by under 1% on average. No larger cell was tried, and no second code has repeated a film.", "lab_check": "Against seven measured couplings of Zn, Ga and O in crystalline oxides and hydroxides, r²SCAN's median miss was 20%, which misses our bar of 15%, LAK's 20% and HSE06's 18%. r²SCAN's were 20 to 26% too small at three Ga, 43% at the one Zn, and up to 17% too large at three O. With semicore potentials, which we tried afterwards, its median miss was 18%. We found none at In or H, or in a film.", "series": "Quadrupole couplings: oxygen vacancies in amorphous In–Ga–Zn oxide (In:Ga:Zn = 4:1:1)", "cell": {"name": "cell 6, site 86", "atoms_with_no_defect": "In48 Ga12 Zn12 O102", "side_Å": 13.17, "film's_density_g/cm³": 6.37}, "charge": "+2", "metals_about_the_vacant_site_in_the_perfect_film": "In2Ga", "atoms_within_4_Å_of_the_defect_or_described_below,_by_their_numbers_in_this_cell,_xyz_in_Å": "the vacant site: 0.00 0.00 0.00; O 110: 0.23 -1.49 -0.14; Ga 53: -0.47 -1.44 1.55; In 39: -0.67 -1.01 -1.95; In 15: 1.95 1.38 0.32; O 114: -1.53 -0.03 1.94; O 164: -2.64 -0.39 -0.85; O 160: 1.01 1.35 2.24; O 139: 0.60 2.72 -0.55; Zn 71: 2.08 -2.10 -0.20; In 46: -2.73 1.13 0.72; O 105: 2.98 -0.44 0.46; O 111: 1.33 -0.17 -2.81; O 133: 1.06 -1.55 2.58; O 161: -1.18 0.84 -2.98; In 26: -0.71 2.68 -2.10; O 73: -2.45 2.55 -0.85; In 33: -0.89 1.29 3.40; O 146: -1.63 -2.79 2.12; Zn 68: 1.74 0.04 3.58", "about_this_form": ["The film doesn't go back once this defect is undone, so its changes include a lasting rearrangement."], "nuclei": [{"nucleus": "¹⁷O of atom 110", "is": "the most changed O within 4 Å", "neighbours_(and_how_many_O_each_metal_has)": "Ga at 1.83 Å (4 O), Zn at 1.95 Å (4 O), In at 2.08 Å (6 O)", "from_the_defect_Å": 1.52, "in_the_perfect_film": "Ga at 1.89 Å (5 O), In at 2.27 Å (5 O), In at 2.28 Å (6 O), In at 2.34 Å (7 O)", "moved_from_there_Å": 1.29, "in_the_perfect_film_in_r²SCAN": {"C_Q_MHz": -2.33, "η": 0.68}, "C_Q_MHz": {"r²SCAN": 4.63, "LAK": 4.24, "HSE06": 4.91}, "η": {"r²SCAN": 0.33, "LAK": 0.33, "HSE06": 0.35}}, {"nucleus": "¹¹⁵In of atom 15", "is": "the most changed metal within 4 Å", "neighbours": "O at 2.08, 2.10, 2.14, 2.17 and 2.21 Å; nearest metal Zn at 3.16 Å", "from_the_defect_Å": 2.41, "in_the_perfect_film": "O at 2.11, 2.11, 2.17, 2.17, 2.27 and 2.29 Å; nearest metal In at 3.33 Å", "moved_from_there_Å": 0.3, "in_the_perfect_film_in_r²SCAN": {"C_Q_MHz": 112, "η": 0.65}, "C_Q_MHz": {"r²SCAN": 256, "LAK": 253, "HSE06": 269}, "η": {"r²SCAN": 0.54, "LAK": 0.54, "HSE06": 0.55}}], "other_atoms_within_4_Å": {"columns": "the atom (and its neighbours), its distance from the defect in Å, C_Q in MHz in the perfect film in r²SCAN, the same here in r²SCAN, LAK and HSE06, and η here in r²SCAN", "rows": ["Ga 53 (4 O, was 5 O) 2.17 -17.7 -12.1 -12.0 -12.5 0.86", "In 39 (6 O, was 7 O) 2.30 -233 -130 -130 -137 0.86", "O 114 (In2Ga) 2.48 4.44 4.95 4.56 5.16 0.39", "O 164 (In3Zn) 2.80 -3.30 -2.91 -2.71 -3.03 0.22", "O 160 (In3Zn) 2.81 1.93 -2.13 -2.00 -2.28 0.71", "O 139 (In3, was In4) 2.84 -2.87 5.73 5.35 5.99 0.43", "Zn 71 (4 O) 2.96 -26.0 27.9 28.3 28.5 0.81", "In 46 (5 O) 3.04 305 240 235 254 0.46", "O 105 (In3Zn) 3.05 3.47 4.44 4.25 4.58 0.77", "O 111 (In2Ga) 3.11 2.08 2.00 1.84 2.07 0.11", "O 133 (InGaZn, was InGaZn2) 3.19 1.54 4.59 4.25 4.80 0.15", "O 161 (In4) 3.31 2.22 -2.19 -2.05 -2.32 0.87", "In 26 (5 O) 3.48 -164 -152 -150 -159 0.95", "O 73 (In3Zn) 3.64 2.87 3.08 2.85 3.21 0.61", "In 33 (6 O) 3.75 -141 184 182 193 0.95", "O 146 (InGa2, was In2Ga2) 3.87 -3.58 6.02 5.62 6.26 0.49", "Zn 68 (4 O) 3.98 -17.7 15.2 15.6 15.7 0.88"]}, "run_times": ["r²SCAN ground state, with core levels and field gradients, in VASP, 2 runs (173 to 174 atoms): 513 to 996 s each on 16 vCPUs (AMD EPYC).", "LAK ground state, with core levels and field gradients, in VASP (173 atoms): 967 s on 16 vCPUs (AMD EPYC).", "HSE06 ground state, with core levels and field gradients, in VASP (173 atoms): 3,101 s on 16 vCPUs (AMD EPYC)."]}